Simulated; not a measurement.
{"formula": "Zr2Nb3Ga4", "space_group": "P2_1/c", "property": "plasma frequency and Fermi velocity", "method": {"name": "r²SCAN", "program": "The DFT code and BoltzTraP2 26.3.1", "known_error": "In our tests on 28 metals, its plasma frequencies missed the measured ones by 13% in the median and were mostly too high, most of all in the magnets Fe and FeSn, at 1.7 and 2.6 times the measured."}, "notes": ["BoltzTraP2 interpolated the bands from 490 irreducible k-points. The sums over the Fermi surface are at 300 K, without spin–orbit coupling. The plasma frequency is Drude's, unscreened. All electrons are taken to have one mean free path λ, which isn't calculated. Correlations that make electrons heavier are left out."], "values": {"plasma_frequency_eV": 2.27, "rms_fermi_velocity_1e5_m_per_s": 2.48, "resistivity_times_mean_free_path_1e-16_ohm_m2": 25.9, "lowest_plasma_frequency_eV": 1.9, "highest_plasma_frequency_eV": 2.56, "resistivity_times_mean_free_path_along_best_axis_1e-16_ohm_m2": 20.2, "resistivity_times_mean_free_path_along_worst_axis_1e-16_ohm_m2": 35.0}, "structure": {"cell": {"a": 7.059, "b": 7.049, "c": 6.868, "beta": 109.79}, "sites": [["Zr", "4e", 0.3108, 0.1676, 0.4344], ["Nb", "2a", 0, 0, 0], ["Nb", "4e", 0.2452, 0.6857, 0.2556], ["Ga", "4e", 0.0183, 0.1272, 0.6331], ["Ga", "4e", 0.4251, 0.5327, 0.6454]], "relaxed_in": "r²SCAN", "starting_structure": "a calculated one from the Alexandria database"}, "ground_state": {"method": "r²SCAN", "program": "dft", "energy_above_hull_meV_per_atom": 0, "magnetic_order": "none"}, "notes_on_the_results": {"notes": ["The plasma frequency is 2.56 eV at 3° from a, 2.29 along b and 1.90 at 3° from the normal to the ab plane, with a root mean square of 2.27. On their own k-mesh, these sums have 0.57 states per eV and atom at the Fermi level.", "The resistivity times λ is 20.2 × 10⁻¹⁶ Ω m² along a, 26.6 along b and 35.0 normal to the ab plane, with a harmonic mean of 25.9."]}, "run_times": {"this_property": ["r²SCAN single point with band energies, 5 runs (18 atoms, 150 k-points): from 20 s (bands at 75 k-points) to 46 s (bands at 490 k-points) on 16 vCPUs (AMD EPYC), summing to 2.8 min.", "BoltzTraP2, band interpolation and Boltzmann transport, 3 runs (18 atoms, 8 bands): from 2 s (75 irreducible k-points) to 3 s (490 irreducible k-points) on 4 vCPUs (Intel Xeon), summing to 7 s.", "Together these used 46 vCPU-minutes."]}}